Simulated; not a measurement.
{"formula": "CaZr2Zn9", "space_group": "R-3m", "property": "Bader charges", "method": {"name": "r²SCAN, with Bader's analysis of the density", "program": "our DFT code", "known_error": "In our tests on over 100 crystals, our DFT code's and VASP's mean charges of an element differed by 0.01 e in the median, and by about 0.3 e at most, in perchlorates, where our DFT code's match a calculation with all the electrons."}, "notes": ["Sites are numbered by element in the order of the structure's list, and are given only where an element's atoms differ by 0.05 e or more.", "A Bader charge is not an oxidation state: in a salt it's usually smaller, and in an alloy it also counts how the atoms share the space.", "Our own script averages the atoms' charges, and gives any maximum of the density on a bond between two like atoms of a non-metal or metalloid to those atoms.", "Electrons between the atoms, as in an electride, count as an atom's unless the density has a maximum there.", "The remaining notes are on the crystal's structure and ground state.", "r²SCAN can give a metal moments that are too large, or that the real one lacks, and can choose the wrong order."], "structure": {"cell": {"a": 5.252, "c": 25.171}, "sites": [["Ca", "3a", 0, 0, 0], ["Zr", "6c", 0, 0, 0.1461], ["Zn", "3b", 0, 0, 0.5], ["Zn", "6c", 0, 0, 0.3352], ["Zn", "18h", 0.1634, 0.8366, 0.2486]], "relaxed_in": "r²SCAN", "starting_structure": "a calculated one from the Alexandria database"}, "values": {"mean_charges_e": {"Ca": 1.35, "Zr": 1.2, "Zn": -0.42}, "charges_of_unlike_sites_e": {"Zn1": -0.44, "Zn2": -0.27, "Zn3": -0.46}, "mean_basin_volumes_Å3": {"Ca": 13.7, "Zr": 17.1, "Zn": 16.9}}, "ground_state": {"method": "r²SCAN", "program": "our DFT code", "energy_above_hull_meV_per_atom": 6, "magnetic_order": "ferromagnetic"}, "run_times": {"this_property": ["Our DFT code, r²SCAN single point with Bader charges (12 atoms, 1,024 k-points, spin-polarised): 57 s on 16 vCPUs (AMD EPYC)."]}}